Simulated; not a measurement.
{"formula": "Fe2Pd9Sn", "space_group": "P4/mmm", "property": "Bader charges", "method": {"name": "r²SCAN, with Bader's analysis of the density", "program": "our DFT code", "known_error": "In our tests on over 100 crystals, our DFT code's and VASP's mean charges of an element differed by 0.01 e in the median, and by about 0.3 e at most, in perchlorates, where our DFT code's match a calculation with all the electrons."}, "notes": ["Sites are numbered by element in the order of the structure's list, and are given only where an element's atoms differ by 0.05 e or more.", "A Bader charge is not an oxidation state: in a salt it's usually smaller, and in an alloy it also counts how the atoms share the space.", "Our own script averages the atoms' charges, and gives any maximum of the density on a bond between two like atoms of a non-metal or metalloid to those atoms.", "Electrons between the atoms, as in an electride, count as an atom's unless the density has a maximum there.", "The values leave out spin–orbit coupling.", "The remaining notes are on the crystal's structure and ground state.", "r²SCAN puts the magnetic metals Cr, Fe and Co too low in energy beside many of their compounds, so one that has been made can seem unstable, most of all where that element is among its competing phases.", "r²SCAN can give a metal moments that are too large, or that the real one lacks, and can choose the wrong order."], "caution": "The crystal's structure or ground state is in some doubt; see the notes after the results.", "values": {"mean_charges_e": {"Fe": 0.85, "Pd": -0.28, "Sn": 0.87}, "charges_of_unlike_sites_e": {"Pd1": -0.33, "Pd2": -0.29, "Pd3": -0.26, "Pd4": -0.28}, "mean_basin_volumes_Å3": {"Fe": 10.9, "Pd": 15.8, "Sn": 15.3}}, "structure": {"cell": {"a": 3.922, "c": 11.659}, "sites": [["Fe", "2g", 0, 0, 0.3377], ["Pd", "1c", 0.5, 0.5, 0], ["Pd", "2e", 0, 0.5, 0.5], ["Pd", "2h", 0.5, 0.5, 0.3378], ["Pd", "4i", 0, 0.5, 0.1761], ["Sn", "1a", 0, 0, 0]], "relaxed_in": "r²SCAN", "starting_structure": "a calculated one from the Alexandria database"}, "ground_state": {"method": "r²SCAN", "program": "our DFT code", "energy_above_hull_meV_per_atom": 17, "magnetic_order": "ferromagnetic", "kind_of_order_is_decided_in_this_method": false}, "notes_on_the_results": {"notes": ["The remaining notes are on the crystal's structure and ground state.", "The magnetic order is undecided, since the lowest states are too close to rank with confidence."]}, "run_times": {"this_property": ["Our DFT code, r²SCAN single point with Bader charges (12 atoms, 648 k-points, spin-polarised): 37 s on 16 vCPUs (AMD EPYC)."]}}